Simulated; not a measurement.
{"formula": "Rb2NaLiO2", "space_group": "Ibam", "property": "band gap", "method": {"name": "HSE06, without phonons or spin–orbit coupling, but for the values that name the coupling", "program": "dft", "known_error": "In our tests on four oxides of alkali or alkaline-earth metals to which it gave over 4 eV, HSE06 was 1.0 to 1.7 eV narrower than the measured band gap."}, "notes": ["Coordinates of k are in the reciprocal axes of the conventional cell.", "In hindsight, the tests on four oxides probably overstate HSE06's error by about a fifth, since for Li₂O and CaO they set its indirect gap against a measured one that is probably direct. With its direct gaps for those two, HSE06 is about 0.8 to 1.35 eV too narrow."], "caution": "The crystal's structure or ground state is in some doubt; see the notes after the results.", "values": {"band_gap_eV": 4.05, "gap_type": "indirect", "valence_top_at": "zone-boundary point k = (0, 1, 0)", "conduction_bottom_at": "Γ", "least_direct_gap_eV": 4.1, "least_direct_gap_at": "Γ", "band_gap_with_spin_orbit_eV": 4.05}, "structure": {"cell": {"a": 5.476, "b": 13.156, "c": 5.346}, "sites": [["Rb", "8j", 0.234, 0.3296, 0], ["Na", "4a", 0, 0, 0.25], ["Li", "4b", 0.5, 0, 0.25], ["O", "8j", 0.2209, 0.5844, 0]], "relaxed_in": "r²SCAN+rVV10", "starting_structure": "a calculated one from the Alexandria database"}, "ground_state": {"method": "r²SCAN+rVV10", "program": "dft", "energy_above_hull_meV_per_atom": 38, "band_gap_eV": 3.22, "magnetic_order": "none"}, "notes_on_the_results": {"notes": ["Spin–orbit coupling doesn't change the gap in r²SCAN on this structure, and so is taken not to change HSE06's.", "The remaining notes are on the crystal's structure and ground state.", "The crystal's strongest bonds, judged by their lengths, formed layers before its relaxation, and now form a three-dimensional network."]}, "run_times": {"this_property": ["HSE06 single point with band energies (12 atoms, 32 k-points, bands at 4 k-points): 10 s on 16 vCPUs (Intel Xeon).", "r²SCAN single point, 2 runs (12 atoms): 9 s (72 k-points) and 16 s (200 k-points) on 4 vCPUs (Intel Xeon).", "r²SCAN single point with band energies, 2 runs (12 atoms, 72 k-points): 9 s (bands at 8 k-points) and 17 s (bands at 54 k-points) on 4 vCPUs (Intel Xeon).", "r²SCAN+SOC single point with band energies (12 atoms, 72 k-points, with a search for the band edges over many further k-points): 15 s on 16 vCPUs (Intel Xeon).", "Together these used 10 vCPU-minutes.", "Of these, the runs added for a study of the band edges with spin–orbit coupling (methods run: r²SCAN, r²SCAN+SOC) used 7.4 vCPU-minutes.", "A calculation may also rest on runs that weren't added for it."]}}